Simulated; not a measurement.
{"formula": "MgCo6As2P2", "space_group": "Amm2", "property": "plasma frequency and Fermi velocity", "method": {"name": "r²SCAN", "program": "The DFT code and BoltzTraP2 26.3.1", "known_error": "In our tests on 28 metals, its plasma frequencies missed the measured ones by 13% in the median and were mostly too high, most of all in the magnets Fe and FeSn, at 1.7 and 2.6 times the measured."}, "notes": ["BoltzTraP2 interpolated the bands from 655 irreducible k-points. The sums over the Fermi surface are at 300 K, without spin–orbit coupling. The plasma frequency is Drude's, unscreened. All electrons are taken to have one mean free path λ, which isn't calculated. Correlations that make electrons heavier are left out.", "These are the figures of the magnetic order that is given, and can change much with that order.", "The remaining notes are on the crystal's structure and ground state.", "r²SCAN puts the magnetic metals Cr, Fe and Co too low in energy beside many of their compounds, so one that has been made can seem unstable, most of all where that element is among its competing phases.", "r²SCAN can give a metal moments that are too large, or that the real one lacks, and can choose the wrong order."], "structure": {"cell": {"a": 3.412, "b": 6.688, "c": 11.555}, "sites": [["Mg", "2a", 0, 0, 0], ["Co", "2a", 0, 0, 0.4688], ["Co", "2b", 0.5, 0, 0.8154], ["Co", "4d", 0, 0.2, 0.2833], ["Co", "4e", 0.5, 0.1992, 0.602], ["As", "2a", 0, 0, 0.6751], ["As", "2b", 0.5, 0, 0.1906], ["P", "4e", 0.5, 0.2223, 0.4155]], "relaxed_in": "r²SCAN", "starting_structure": "a calculated one from the Open Quantum Materials Database"}, "values": {"plasma_frequency_eV": 2.39, "rms_fermi_velocity_1e5_m_per_s": 2.51, "resistivity_times_mean_free_path_1e-16_ohm_m2": 24.1, "lowest_plasma_frequency_eV": 1.99, "highest_plasma_frequency_eV": 2.89, "resistivity_times_mean_free_path_along_best_axis_1e-16_ohm_m2": 15.8, "resistivity_times_mean_free_path_along_worst_axis_1e-16_ohm_m2": 37.0, "spin_polarisation_of_current_percent": 54}, "ground_state": {"method": "r²SCAN", "program": "dft", "energy_above_hull_meV_per_atom": 88, "magnetic_order": "ferromagnetic"}, "notes_on_the_results": {"notes": ["The plasma frequency is 2.89 eV along a, 2.18 along b and 1.99 along c, with a root mean square of 2.39.", "The resistivity times λ is 15.8 × 10⁻¹⁶ Ω m² along a, 29.2 along b and 37.0 along c, with a harmonic mean of 24.1.", "The mean plasma frequency is 2.09 eV for the majority spin and 1.15 eV for the minority spin, which add in squares. In these sums the two spins have 0.23 and 0.18 states per eV and atom, with root-mean-square velocities of 2.93 and 1.84 × 10⁵ m/s. With one relaxation time, the current's spin polarisation is 54%, in favour of the majority spin."]}, "run_times": {"this_property": ["r²SCAN single point with band energies, 6 runs (11 atoms, 660 k-points, spin-polarised): from 30 s (bands at 100 k-points) to 91 s (bands at 266 k-points) on 16 vCPUs, summing to 4.7 min.", "BoltzTraP2, band interpolation and Boltzmann transport, 3 runs (11 atoms): from 5 s (10 bands, 100 irreducible k-points) to 7 s (11 bands, 655 irreducible k-points) on 4 vCPUs (AMD EPYC), summing to 18 s.", "Together these used 76 vCPU-minutes."]}}